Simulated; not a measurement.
{"material": "amorphous Si₀.₆Al₀.₄O₁.₁N₀.₄₇ on 4H-SiC", "family": "amorphous insulators on GaN and silicon carbide", "design": {"channel": "4H-SiC", "host": "Si", "guest": "Al", "share": 0.4, "nitrogen": 0.3}, "what": "one periodic stack of amorphous Si₀.₆Al₀.₄O₁.₁N₀.₄₇ and 4H-SiC(0001), with two interfaces", "formula": "Al18C120H24N24O57Si147", "method": "Quenched from the melt with the learned potential PET-MAD, and partly relaxed in r²SCAN with the channel's inner planes held. The barriers use this stack's line-up, HSE06 edges for the channel, and dielectric-dependent PBE0 edges for the vibrating glass. The channel is two mirrored halves, whose backs are capped with hydrogen and face each other across a gap.", "check_against_measurements": {"summary": "Barriers for holes were compared with 18 photoemission values from three groups, mostly of simple oxides on GaN. A change of insulator within one group's values was 0.63 eV off, against 1.03 eV for predicting no change, but among the metal oxides alone it was hardly better than predicting no change. Barriers for electrons failed the same check (1.6 eV off, no better than no change), and oxynitrides, the interface's own dipole and the other properties are unchecked.", "properties": {"barrier for holes": {"bar": "missed, with an error in a change of 0.63 eV, where 0.5 was allowed and predicting no change gives 1.03", "least_change_taken_as_resolved": "0.65 eV"}}, "failed": {"barrier for electrons": "an error in a change of 1.63 eV, against a bar of 0.50 and 1.60 for predicting no change"}}, "known_limit": "Against 12 measured cases on GaN and SiC, ten of this method's conduction edges were within about 0.8 eV, as often high as low. MgO's was about 3 eV too low, and that of an oxide of Al and Ti 1.5 eV too high. So a change in the barrier for electrons between insulators was no better than predicting none.", "caveats": ["By our own rule, a cell is partly crystallised if its cations' strongest Bragg peak is over half a perfect crystal's. Glassy ones have 0.15 to 0.4 of it, and some lie between.", "The hybrid's gaps of these glasses can miss those of real films by about 2 eV either way. Silica's is 9.9 eV against a measured 8.9 (Afanas'ev and Stesmans, 2000), and MgO's barriers on GaN are 2.3 eV for holes and 0.1 for electrons, against a measured 1.2 and 2.8 (Supardan and colleagues, 2019)."], "against_photoemission": "This very pair wasn't compared. In the check's SiO₂ on 4H-SiC, the insulator's conduction edge over the channel's valence edge is 0.13 eV above one group's measured value, and the barrier for holes is 0.88 eV above one group's measured value. Nitrogen moves the valence edge, and this design may miss by another amount.", "quench_ps": 13.8, "partly_crystallised": false, "strongest_bragg_peak_of_the_cations": 0.19, "barriers_ev": {"electrons": 1.328, "holes": 1.817}, "r2scan_gap_at_one_k_point_ev": 2.109, "largest_force_left_ev_angstrom": 0.147, "structure_from_learned_potential": {"lattice_angstrom": [[9.228, 5.328, 0.0], [-9.228, 5.328, 0.0], [0.0, 0.0, 44.798]], "sites_fractional": [["Si", 0.9994, 0.5042, 0.6106], ["Si", 0.1625, 0.8326, 0.6095], ["Si", 0.9962, 0.9965, 0.6101], ["Si", 0.1616, 0.3299, 0.6115], ["Si", 0.3349, 0.6675, 0.6111], ["Si", 0.3263, 0.1597, 0.6121], ["Si", 0.4883, 0.4909, 0.6122], ["Si", 0.6653, 0.8355, 0.6117], ["Si", 0.4965, 0.9951, 0.6121], ["Si", 0.6646, 0.3345, 0.615], ["Si", 0.82, 0.6572, 0.6125], ["Si", 0.8343, 0.168, 0.6116], ["C", 0.1673, 0.6684, 0.5972], ["C", 0.3319, 0.9983, 0.5975], ["C", 0.1629, 0.1634, 0.597], ["C", 0.3276, 0.4967, 0.5976], ["C", 0.4998, 0.8338, 0.5969], ["C", 0.4961, 0.3282, 0.5989], ["C", 0.6572, 0.6622, 0.5987], ["C", 0.8333, 0.001, 0.5972], ["C", 0.664, 0.1664, 0.5997], ["C", 0.8284, 0.4972, 0.5979], ["C", 0.9908, 0.8267, 0.5978], ["C", 0.9985, 0.3348, 0.5978], ["Si", 0.167, 0.6671, 0.5552], ["Si", 0.3338, 0.0003, 0.5553], ["Si", 0.1662, 0.1663, 0.5552], ["Si", 0.3325, 0.4993, 0.5555], ["Si", 0.5002, 0.8337, 0.5553], ["Si", 0.4996, 0.3322, 0.5562], ["Si", 0.6645, 0.6655, 0.556], ["Si", 0.8335, 0.0004, 0.5552], ["Si", 0.6661, 0.1671, 0.5563], ["Si", 0.8318, 0.4991, 0.5557], ["Si", 0.9977, 0.8316, 0.5553], ["Si", 0.9999, 0.3335, 0.5555], ["C", 0.1667, 0.5, 0.5416], ["C", 0.3333, 0.8333, 0.5416], ["C", 0.1667, 1.0, 0.5416], ["C", 0.3333, 0.3333, 0.5416], ["C", 0.5, 0.6667, 0.5416], ["C", 0.5, 0.1667, 0.5416], ["C", 0.6667, 0.5, 0.5416], ["C", 0.8333, 0.8333, 0.5416], ["C", 0.6667, 1.0, 0.5416], ["C", 0.8333, 0.3333, 0.5416], ["C", 0.0, 0.6667, 0.5416], ["C", 0.0, 0.1667, 0.5416], ["Si", 0.1667, 0.5, 0.4993], ["Si", 0.3333, 0.8333, 0.4993], ["Si", 0.1667, 1.0, 0.4993], ["Si", 0.3333, 0.3333, 0.4993], ["Si", 0.5, 0.6667, 0.4993], ["Si", 0.5, 0.1667, 0.4993], ["Si", 0.6667, 0.5, 0.4993], ["Si", 0.8333, 0.8333, 0.4993], ["Si", 0.6667, 1.0, 0.4993], ["Si", 0.8333, 0.3333, 0.4993], ["Si", 0.0, 0.6667, 0.4993], ["Si", 0.0, 0.1667, 0.4993], ["C", 0.1667, 0.6667, 0.4852], ["C", 0.3333, 0.0, 0.4852], ["C", 0.1667, 0.1667, 0.4852], ["C", 0.3333, 0.5, 0.4852], ["C", 0.5, 0.8333, 0.4852], ["C", 0.5, 0.3333, 0.4852], ["C", 0.6667, 0.6667, 0.4852], ["C", 0.8333, 0.0, 0.4852], ["C", 0.6667, 0.1667, 0.4852], ["C", 0.8333, 0.5, 0.4852], ["C", 0.0, 0.8333, 0.4852], ["C", 0.0, 0.3333, 0.4852], ["Si", 0.1667, 0.6667, 0.4431], ["Si", 0.3333, 0.0, 0.4431], ["Si", 0.1667, 0.1667, 0.4431], ["Si", 0.3333, 0.5, 0.4431], ["Si", 0.5, 0.8333, 0.4431], ["Si", 0.5, 0.3333, 0.4431], ["Si", 0.6667, 0.6667, 0.4431], ["Si", 0.8333, 0.0, 0.4431], ["Si", 0.6667, 0.1667, 0.4431], ["Si", 0.8333, 0.5, 0.4431], ["Si", 0.0, 0.8333, 0.4431], ["Si", 0.0, 0.3333, 0.4431], ["C", 1.0, 0.5, 0.4292], ["C", 0.1667, 0.8333, 0.4292], ["C", 0.0, 0.0, 0.4292], ["C", 0.1667, 0.3333, 0.4292], ["C", 0.3333, 0.6667, 0.4292], ["C", 0.3333, 0.1667, 0.4292], ["C", 0.5, 0.5, 0.4292], ["C", 0.6667, 0.8333, 0.4292], ["C", 0.5, 1.0, 0.4292], ["C", 0.6667, 0.3333, 0.4292], ["C", 0.8333, 0.6667, 0.4292], ["C", 0.8333, 0.1667, 0.4292], ["Si", 1.0, 0.5, 0.3869], ["Si", 0.1667, 0.8333, 0.3869], ["Si", 0.0, 0.0, 0.3869], ["Si", 0.1667, 0.3333, 0.3869], ["Si", 0.3333, 0.6667, 0.3869], ["Si", 0.3333, 0.1667, 0.3869], ["Si", 0.5, 0.5, 0.3869], ["Si", 0.6667, 0.8333, 0.3869], ["Si", 0.5, 1.0, 0.3869], ["Si", 0.6667, 0.3333, 0.3869], ["Si", 0.8333, 0.6667, 0.3869], ["Si", 0.8333, 0.1667, 0.3869], ["C", 0.1667, 0.6667, 0.3728], ["C", 0.3333, 0.0, 0.3728], ["C", 0.1667, 0.1667, 0.3728], ["C", 0.3333, 0.5, 0.3728], ["C", 0.5, 0.8333, 0.3728], ["C", 0.5, 0.3333, 0.3728], ["C", 0.6667, 0.6667, 0.3728], ["C", 0.8333, 0.0, 0.3728], ["C", 0.6667, 0.1667, 0.3728], ["C", 0.8333, 0.5, 0.3728], ["C", 0.0, 0.8333, 0.3728], ["C", 0.0, 0.3333, 0.3728], ["H", 0.1667, 0.6667, 0.3489], ["H", 0.3333, 0.0, 0.3489], ["H", 0.1667, 0.1667, 0.3489], ["H", 0.3333, 0.5, 0.3489], ["H", 0.5, 0.8333, 0.3489], ["H", 0.5, 0.3333, 0.3489], ["H", 0.6667, 0.6667, 0.3489], ["H", 0.8333, 0.0, 0.3489], ["H", 0.6667, 0.1667, 0.3489], ["H", 0.8333, 0.5, 0.3489], ["H", 0.0, 0.8333, 0.3489], ["H", 0.0, 0.3333, 0.3489], ["Si", 0.0008, 0.5046, 0.0001], ["Si", 0.1687, 0.8381, 0.0007], ["Si", 0.0089, 0.0089, 0.9985], ["Si", 0.1706, 0.3393, 0.0018], ["Si", 0.3299, 0.6672, 0.9981], ["Si", 0.3384, 0.1701, 0.9996], ["Si", 0.4982, 0.5072, 0.0009], ["Si", 0.6735, 0.8397, 0.0006], ["Si", 0.5041, 0.0024, 0.0003], ["Si", 0.6673, 0.3387, 1.0], ["Si", 0.8362, 0.6718, 0.998], ["Si", 0.8429, 0.1714, 0.9978], ["C", 0.1684, 0.6716, 0.014], ["C", 0.338, 0.004, 0.0143], ["C", 0.1734, 0.1726, 0.0143], ["C", 0.3343, 0.5061, 0.0149], ["C", 0.5012, 0.8336, 0.0127], ["C", 0.5008, 0.3386, 0.0136], ["C", 0.6694, 0.6703, 0.0134], ["C", 0.8395, 0.005, 0.0136], ["C", 0.6721, 0.1712, 0.0123], ["C", 0.8335, 0.5043, 0.0131], ["C", 0.0009, 0.8375, 0.0134], ["C", 0.0021, 0.3375, 0.0145], ["Si", 0.1671, 0.6675, 0.056], ["Si", 0.3341, 0.0007, 0.0563], ["Si", 0.1678, 0.1674, 0.0562], ["Si", 0.3333, 0.5012, 0.0566], ["Si", 0.4996, 0.8329, 0.0558], ["Si", 0.4995, 0.3339, 0.0561], ["Si", 0.6676, 0.6674, 0.056], ["Si", 0.835, 0.0012, 0.0558], ["Si", 0.6683, 0.1677, 0.0555], ["Si", 0.8334, 0.5009, 0.0558], ["Si", 0.9996, 0.8339, 0.0557], ["Si", 0.9998, 0.3336, 0.0562], ["C", 0.1667, 0.5, 0.0701], ["C", 0.3333, 0.8333, 0.0701], ["C", 0.1667, 1.0, 0.0701], ["C", 0.3333, 0.3333, 0.0701], ["C", 0.5, 0.6667, 0.0701], ["C", 0.5, 0.1667, 0.0701], ["C", 0.6667, 0.5, 0.0701], ["C", 0.8333, 0.8333, 0.0701], ["C", 0.6667, 1.0, 0.0701], ["C", 0.8333, 0.3333, 0.0701], ["C", 0.0, 0.6667, 0.0701], ["C", 0.0, 0.1667, 0.0701], ["Si", 0.1667, 0.5, 0.1124], ["Si", 0.3333, 0.8333, 0.1124], ["Si", 0.1667, 1.0, 0.1124], ["Si", 0.3333, 0.3333, 0.1124], ["Si", 0.5, 0.6667, 0.1124], ["Si", 0.5, 0.1667, 0.1124], ["Si", 0.6667, 0.5, 0.1124], ["Si", 0.8333, 0.8333, 0.1124], ["Si", 0.6667, 1.0, 0.1124], ["Si", 0.8333, 0.3333, 0.1124], ["Si", 0.0, 0.6667, 0.1124], ["Si", 0.0, 0.1667, 0.1124], ["C", 0.1667, 0.6667, 0.1265], ["C", 0.3333, 0.0, 0.1265], ["C", 0.1667, 0.1667, 0.1265], ["C", 0.3333, 0.5, 0.1265], ["C", 0.5, 0.8333, 0.1265], ["C", 0.5, 0.3333, 0.1265], ["C", 0.6667, 0.6667, 0.1265], ["C", 0.8333, 0.0, 0.1265], ["C", 0.6667, 0.1667, 0.1265], ["C", 0.8333, 0.5, 0.1265], ["C", 0.0, 0.8333, 0.1265], ["C", 0.0, 0.3333, 0.1265], ["Si", 0.1667, 0.6667, 0.1686], ["Si", 0.3333, 0.0, 0.1686], ["Si", 0.1667, 0.1667, 0.1686], ["Si", 0.3333, 0.5, 0.1686], ["Si", 0.5, 0.8333, 0.1686], ["Si", 0.5, 0.3333, 0.1686], ["Si", 0.6667, 0.6667, 0.1686], ["Si", 0.8333, 0.0, 0.1686], ["Si", 0.6667, 0.1667, 0.1686], ["Si", 0.8333, 0.5, 0.1686], ["Si", 0.0, 0.8333, 0.1686], ["Si", 0.0, 0.3333, 0.1686], ["C", 1.0, 0.5, 0.1825], ["C", 0.1667, 0.8333, 0.1825], ["C", 0.0, 0.0, 0.1825], ["C", 0.1667, 0.3333, 0.1825], ["C", 0.3333, 0.6667, 0.1825], ["C", 0.3333, 0.1667, 0.1825], ["C", 0.5, 0.5, 0.1825], ["C", 0.6667, 0.8333, 0.1825], ["C", 0.5, 1.0, 0.1825], ["C", 0.6667, 0.3333, 0.1825], ["C", 0.8333, 0.6667, 0.1825], ["C", 0.8333, 0.1667, 0.1825], ["Si", 1.0, 0.5, 0.2248], ["Si", 0.1667, 0.8333, 0.2248], ["Si", 0.0, 0.0, 0.2248], ["Si", 0.1667, 0.3333, 0.2248], ["Si", 0.3333, 0.6667, 0.2248], ["Si", 0.3333, 0.1667, 0.2248], ["Si", 0.5, 0.5, 0.2248], ["Si", 0.6667, 0.8333, 0.2248], ["Si", 0.5, 1.0, 0.2248], ["Si", 0.6667, 0.3333, 0.2248], ["Si", 0.8333, 0.6667, 0.2248], ["Si", 0.8333, 0.1667, 0.2248], ["C", 0.1667, 0.6667, 0.2389], ["C", 0.3333, 0.0, 0.2389], ["C", 0.1667, 0.1667, 0.2389], ["C", 0.3333, 0.5, 0.2389], ["C", 0.5, 0.8333, 0.2389], ["C", 0.5, 0.3333, 0.2389], ["C", 0.6667, 0.6667, 0.2389], ["C", 0.8333, 0.0, 0.2389], ["C", 0.6667, 0.1667, 0.2389], ["C", 0.8333, 0.5, 0.2389], ["C", 0.0, 0.8333, 0.2389], ["C", 0.0, 0.3333, 0.2389], ["H", 0.1667, 0.6667, 0.2628], ["H", 0.3333, 0.0, 0.2628], ["H", 0.1667, 0.1667, 0.2628], ["H", 0.3333, 0.5, 0.2628], ["H", 0.5, 0.8333, 0.2628], ["H", 0.5, 0.3333, 0.2628], ["H", 0.6667, 0.6667, 0.2628], ["H", 0.8333, 0.0, 0.2628], ["H", 0.6667, 0.1667, 0.2628], ["H", 0.8333, 0.5, 0.2628], ["H", 0.0, 0.8333, 0.2628], ["H", 0.0, 0.3333, 0.2628], ["Si", 0.735, 0.5038, 0.6746], ["N", 0.1899, 0.7032, 0.6913], ["O", 0.3077, 0.6462, 0.9618], ["O", 0.4885, 0.6578, 0.806], ["Si", 0.9352, 0.1663, 0.7319], ["O", 0.845, 0.6282, 0.8933], ["O", 0.7615, 0.7427, 0.8228], ["O", 0.8671, 0.1682, 0.9619], ["O", 0.8658, 0.8889, 0.9143], ["O", 0.5604, 0.1723, 0.9183], ["Si", 0.9475, 0.5703, 0.8806], ["Al", 0.8341, 0.9698, 0.6707], ["N", 0.2744, 0.8653, 0.8571], ["N", 0.6334, 0.6799, 0.9157], ["Si", 0.516, 0.999, 0.9285], ["N", 0.7807, 0.4682, 0.7624], ["Al", 0.47, 0.3887, 0.7262], ["N", 0.1584, 0.3135, 0.6505], ["Al", 0.6283, 0.7216, 0.7085], ["O", 0.5115, 0.9994, 0.9637], ["O", 0.1618, 0.8563, 0.6456], ["O", 0.0298, 0.4792, 0.7749], ["O", 0.989, 0.6637, 0.8465], ["Al", 0.1936, 0.0793, 0.8313], ["O", 0.302, 0.642, 0.757], ["Al", 0.8181, 0.6985, 0.9244], ["N", 0.6709, 0.3374, 0.6546], ["O", 0.0905, 0.2222, 0.7447], ["O", 0.5421, 0.5452, 0.8575], ["O", 0.6443, 0.3404, 0.9635], ["Si", 0.5312, 0.9663, 0.7206], ["O", 0.3342, 0.314, 0.6994], ["Al", 0.2219, 0.2376, 0.7687], ["O", 0.7966, 0.8443, 0.6979], ["Si", 0.1476, 0.7745, 0.8289], ["Si", 0.1921, 0.83, 0.7138], ["O", 0.1703, 0.3512, 0.9649], ["O", 0.8045, 0.0105, 0.7426], ["N", 0.0923, 0.8799, 0.8107], ["Si", 0.6339, 0.7824, 0.8217], ["N", 0.71, 0.9292, 0.7954], ["N", 0.3064, 0.2796, 0.854], ["N", 0.1197, 0.7619, 0.7491], ["Al", 0.0306, 0.2031, 0.9426], ["O", 0.5193, 0.9774, 0.8165], ["O", 0.3535, 0.6809, 0.6467], ["Si", 0.1761, 0.0022, 0.9484], ["O", 0.3622, 0.8914, 0.9139], ["O", 0.3837, 0.4248, 0.7572], ["N", 0.8842, 0.5486, 0.6965], ["Si", 0.0044, 0.2719, 0.6703], ["O", 0.1721, 0.8609, 0.9644], ["Al", 0.6628, 0.1603, 0.6657], ["O", 0.4842, 0.5185, 0.9644], ["O", 0.5363, 0.3894, 0.8104], ["Si", 0.5345, 0.6527, 0.881], ["O", 0.833, 0.6735, 0.9615], ["Si", 0.4842, 0.3767, 0.8455], ["Si", 0.4813, 0.5221, 0.9288], ["Al", 0.6147, 0.3479, 0.782], ["O", 0.5676, 0.0691, 0.8676], ["O", 0.386, 0.5521, 0.903], ["O", 0.0075, 0.5224, 0.6463], ["O", 0.0888, 0.3581, 0.8512], ["Si", 0.2177, 0.8459, 0.8948], ["O", 0.5013, 0.2642, 0.7489], ["Si", 0.6303, 0.0366, 0.7884], ["N", 0.6371, 0.5378, 0.7067], ["O", 0.6576, 0.0949, 0.701], ["N", 0.6366, 0.9553, 0.9133], ["N", 0.1507, 0.9534, 0.9107], ["Al", 0.977, 0.2934, 0.8833], ["O", 0.8714, 0.2726, 0.7391], ["Al", 0.8121, 0.5796, 0.7304], ["O", 0.9988, 0.9849, 0.6491], ["Si", 0.0349, 0.5534, 0.6823], ["O", 0.8256, 0.1166, 0.8706], ["O", 0.0071, 0.5095, 0.9642], ["O", 0.2032, 0.7023, 0.8049], ["Si", 0.7058, 0.8593, 0.929], ["O", 0.1063, 0.6698, 0.8978], ["O", 0.0363, 0.4054, 0.6916], ["Al", 0.3749, 0.8002, 0.675], ["N", 0.0282, 0.9749, 0.8584], ["Al", 0.9323, 0.8141, 0.8364], ["O", 0.0499, 0.1536, 0.905], ["O", 0.5096, 0.8111, 0.7033], ["Al", 0.1459, 0.4993, 0.9462], ["N", 0.293, 0.1468, 0.6511], ["O", 0.6848, 0.8478, 0.9639], ["O", 0.5015, 0.9936, 0.6496], ["Al", 0.6748, 0.2666, 0.8822], ["O", 0.685, 0.8587, 0.6472], ["N", 0.5994, 0.8144, 0.8596], ["Si", 0.667, 0.985, 0.8753], ["O", 0.1183, 0.9248, 0.6979], ["O", 0.453, 0.451, 0.6483], ["Al", 0.4355, 0.6072, 0.7695], ["Al", 0.3955, 0.0716, 0.7476], ["O", 0.0591, 0.3697, 0.9186], ["O", 0.7267, 0.231, 0.7892], ["Si", 0.5047, 0.263, 0.9417], ["Si", 0.4304, 0.0084, 0.8419], ["O", 0.5764, 0.3222, 0.8636], ["Si", 0.0298, 0.0001, 0.8947], ["N", 0.15, 0.1999, 0.8057], ["N", 0.8681, 0.3898, 0.8806], ["N", 0.3449, 0.1546, 0.9596], ["Si", 0.3126, 0.311, 0.6643], ["N", 0.842, 0.1702, 0.6505], ["O", 0.4948, 0.3804, 0.92], ["N", 0.3713, 0.9636, 0.7121], ["O", 0.2314, 0.0672, 0.7599], ["N", 0.5293, 0.0052, 0.7574], ["Si", 0.7663, 0.8744, 0.7641], ["Si", 0.8626, 0.3682, 0.7661], ["Si", 0.1838, 0.3018, 0.8361], ["O", 0.6145, 0.7268, 0.7496], ["O", 0.787, 0.6301, 0.6485], ["O", 0.8933, 0.8333, 0.7618], ["N", 0.0453, 0.0377, 0.9608], ["Si", 0.1498, 0.9823, 0.6638], ["Al", 0.0777, 0.8887, 0.7703], ["O", 0.9551, 0.1382, 0.6954], ["Si", 0.1642, 0.6464, 0.77], ["O", 0.3726, 0.1012, 0.8254]]}, "structure_after_r2scan": {"lattice_angstrom": [[9.228, 5.328, 0.0], [-9.228, 5.328, 0.0], [0.0, 0.0, 44.798]], "sites_fractional": [["Si", 1.0, 0.5028, 0.611], ["Si", 0.1629, 0.831, 0.6096], ["Si", 0.9969, 0.9944, 0.6103], ["Si", 0.1616, 0.3284, 0.6118], ["Si", 0.3349, 0.6657, 0.6115], ["Si", 0.3265, 0.1585, 0.6123], ["Si", 0.4884, 0.4899, 0.6124], ["Si", 0.6655, 0.8331, 0.6122], ["Si", 0.496, 0.9924, 0.6123], ["Si", 0.6648, 0.3329, 0.6151], ["Si", 0.8209, 0.6553, 0.6125], ["Si", 0.8344, 0.1655, 0.6119], ["C", 0.1674, 0.6667, 0.5974], ["C", 0.3322, 0.9971, 0.5976], ["C", 0.1629, 0.1621, 0.5972], ["C", 0.3276, 0.4954, 0.5978], ["C", 0.5001, 0.8317, 0.5972], ["C", 0.4966, 0.3274, 0.599], ["C", 0.658, 0.6606, 0.5989], ["C", 0.8336, 0.9988, 0.5975], ["C", 0.6639, 0.164, 0.5999], ["C", 0.8294, 0.4955, 0.598], ["C", 0.9914, 0.8251, 0.5979], ["C", 0.9982, 0.3332, 0.598], ["Si", 0.1671, 0.667, 0.5554], ["Si", 0.3339, 0.0001, 0.5555], ["Si", 0.166, 0.1661, 0.5553], ["Si", 0.3324, 0.4993, 0.5557], ["Si", 0.5001, 0.8334, 0.5555], ["Si", 0.4997, 0.3321, 0.5563], ["Si", 0.6644, 0.6653, 0.5562], ["Si", 0.8337, 0.0002, 0.5554], ["Si", 0.666, 0.1668, 0.5565], ["Si", 0.8319, 0.499, 0.5559], ["Si", 0.9975, 0.8313, 0.5555], ["Si", 0.0, 0.3335, 0.5557], ["C", 0.1667, 0.5, 0.5416], ["C", 0.3333, 0.8333, 0.5416], ["C", 0.1667, 1.0, 0.5416], ["C", 0.3333, 0.3333, 0.5416], ["C", 0.5, 0.6667, 0.5416], ["C", 0.5, 0.1667, 0.5416], ["C", 0.6667, 0.5, 0.5416], ["C", 0.8333, 0.8333, 0.5416], ["C", 0.6667, 1.0, 0.5416], ["C", 0.8333, 0.3333, 0.5416], ["C", 0.0, 0.6667, 0.5416], ["C", 0.0, 0.1667, 0.5416], ["Si", 0.1667, 0.5, 0.4993], ["Si", 0.3333, 0.8333, 0.4993], ["Si", 0.1667, 1.0, 0.4993], ["Si", 0.3333, 0.3333, 0.4993], ["Si", 0.5, 0.6667, 0.4993], ["Si", 0.5, 0.1667, 0.4993], ["Si", 0.6667, 0.5, 0.4993], ["Si", 0.8333, 0.8333, 0.4993], ["Si", 0.6667, 1.0, 0.4993], ["Si", 0.8333, 0.3333, 0.4993], ["Si", 0.0, 0.6667, 0.4993], ["Si", 0.0, 0.1667, 0.4993], ["C", 0.1667, 0.6667, 0.4852], ["C", 0.3333, 0.0, 0.4852], ["C", 0.1667, 0.1667, 0.4852], ["C", 0.3333, 0.5, 0.4852], ["C", 0.5, 0.8333, 0.4852], ["C", 0.5, 0.3333, 0.4852], ["C", 0.6667, 0.6667, 0.4852], ["C", 0.8333, 0.0, 0.4852], ["C", 0.6667, 0.1667, 0.4852], ["C", 0.8333, 0.5, 0.4852], ["C", 0.0, 0.8333, 0.4852], ["C", 0.0, 0.3333, 0.4852], ["Si", 0.1667, 0.6667, 0.4431], ["Si", 0.3333, 0.0, 0.4431], ["Si", 0.1667, 0.1667, 0.4431], ["Si", 0.3333, 0.5, 0.4431], ["Si", 0.5, 0.8333, 0.4431], ["Si", 0.5, 0.3333, 0.4431], ["Si", 0.6667, 0.6667, 0.4431], ["Si", 0.8333, 0.0, 0.4431], ["Si", 0.6667, 0.1667, 0.4431], ["Si", 0.8333, 0.5, 0.4431], ["Si", 0.0, 0.8333, 0.4431], ["Si", 0.0, 0.3333, 0.4431], ["C", 1.0, 0.5, 0.4292], ["C", 0.1667, 0.8333, 0.4292], ["C", 0.0, 0.0, 0.4292], ["C", 0.1667, 0.3333, 0.4292], ["C", 0.3333, 0.6667, 0.4292], ["C", 0.3333, 0.1667, 0.4292], ["C", 0.5, 0.5, 0.4292], ["C", 0.6667, 0.8333, 0.4292], ["C", 0.5, 1.0, 0.4292], ["C", 0.6667, 0.3333, 0.4292], ["C", 0.8333, 0.6667, 0.4292], ["C", 0.8333, 0.1667, 0.4292], ["Si", 1.0, 0.5, 0.3869], ["Si", 0.1667, 0.8333, 0.3869], ["Si", 0.0, 0.0, 0.3869], ["Si", 0.1667, 0.3333, 0.3869], ["Si", 0.3333, 0.6667, 0.3869], ["Si", 0.3333, 0.1667, 0.3869], ["Si", 0.5, 0.5, 0.3869], ["Si", 0.6667, 0.8333, 0.3869], ["Si", 0.5, 1.0, 0.3869], ["Si", 0.6667, 0.3333, 0.3869], ["Si", 0.8333, 0.6667, 0.3869], ["Si", 0.8333, 0.1667, 0.3869], ["C", 0.1667, 0.6667, 0.3728], ["C", 0.3333, 0.0, 0.3728], ["C", 0.1667, 0.1667, 0.3728], ["C", 0.3333, 0.5, 0.3728], ["C", 0.5, 0.8333, 0.3728], ["C", 0.5, 0.3333, 0.3728], ["C", 0.6667, 0.6667, 0.3728], ["C", 0.8333, 0.0, 0.3728], ["C", 0.6667, 0.1667, 0.3728], ["C", 0.8333, 0.5, 0.3728], ["C", 0.0, 0.8333, 0.3728], ["C", 0.0, 0.3333, 0.3728], ["H", 0.1667, 0.6667, 0.3489], ["H", 0.3333, 0.0, 0.3489], ["H", 0.1667, 0.1667, 0.3489], ["H", 0.3333, 0.5, 0.3489], ["H", 0.5, 0.8333, 0.3489], ["H", 0.5, 0.3333, 0.3489], ["H", 0.6667, 0.6667, 0.3489], ["H", 0.8333, 0.0, 0.3489], ["H", 0.6667, 0.1667, 0.3489], ["H", 0.8333, 0.5, 0.3489], ["H", 0.0, 0.8333, 0.3489], ["H", 0.0, 0.3333, 0.3489], ["Si", 0.0007, 0.5021, 0.0002], ["Si", 0.1685, 0.8358, 0.001], ["Si", 0.0083, 0.0061, 0.9987], ["Si", 0.1704, 0.3369, 0.0021], ["Si", 0.3297, 0.6646, 0.9985], ["Si", 0.3386, 0.168, 0.9999], ["Si", 0.4985, 0.505, 0.0011], ["Si", 0.6727, 0.837, 0.0007], ["Si", 0.5042, 0.0001, 0.0005], ["Si", 0.6671, 0.3364, 0.0002], ["Si", 0.836, 0.6691, 0.9984], ["Si", 0.8423, 0.1689, 0.9981], ["C", 0.1679, 0.6695, 0.0141], ["C", 0.3382, 0.0016, 0.0143], ["C", 0.1728, 0.1703, 0.0144], ["C", 0.3345, 0.5035, 0.015], ["C", 0.5012, 0.8317, 0.0128], ["C", 0.501, 0.337, 0.0137], ["C", 0.6692, 0.6684, 0.0134], ["C", 0.8386, 0.0022, 0.0136], ["C", 0.6716, 0.1693, 0.0124], ["C", 0.8336, 0.5017, 0.0132], ["C", 0.001, 0.8352, 0.0135], ["C", 0.0019, 0.3353, 0.0146], ["Si", 0.1671, 0.6674, 0.056], ["Si", 0.3341, 0.0004, 0.0562], ["Si", 0.1679, 0.1673, 0.0562], ["Si", 0.3333, 0.501, 0.0565], ["Si", 0.4995, 0.8325, 0.0557], ["Si", 0.4993, 0.3338, 0.0561], ["Si", 0.6675, 0.6672, 0.0559], ["Si", 0.8349, 0.0009, 0.0558], ["Si", 0.6683, 0.1675, 0.0555], ["Si", 0.8334, 0.5007, 0.0557], ["Si", 0.9994, 0.8336, 0.0557], ["Si", 0.9998, 0.3334, 0.0562], ["C", 0.1667, 0.5, 0.0701], ["C", 0.3333, 0.8333, 0.0701], ["C", 0.1667, 1.0, 0.0701], ["C", 0.3333, 0.3333, 0.0701], ["C", 0.5, 0.6667, 0.0701], ["C", 0.5, 0.1667, 0.0701], ["C", 0.6667, 0.5, 0.0701], ["C", 0.8333, 0.8333, 0.0701], ["C", 0.6667, 1.0, 0.0701], ["C", 0.8333, 0.3333, 0.0701], ["C", 0.0, 0.6667, 0.0701], ["C", 0.0, 0.1667, 0.0701], ["Si", 0.1667, 0.5, 0.1124], ["Si", 0.3333, 0.8333, 0.1124], ["Si", 0.1667, 1.0, 0.1124], ["Si", 0.3333, 0.3333, 0.1124], ["Si", 0.5, 0.6667, 0.1124], ["Si", 0.5, 0.1667, 0.1124], ["Si", 0.6667, 0.5, 0.1124], ["Si", 0.8333, 0.8333, 0.1124], ["Si", 0.6667, 1.0, 0.1124], ["Si", 0.8333, 0.3333, 0.1124], ["Si", 0.0, 0.6667, 0.1124], ["Si", 0.0, 0.1667, 0.1124], ["C", 0.1667, 0.6667, 0.1265], ["C", 0.3333, 0.0, 0.1265], ["C", 0.1667, 0.1667, 0.1265], ["C", 0.3333, 0.5, 0.1265], ["C", 0.5, 0.8333, 0.1265], ["C", 0.5, 0.3333, 0.1265], ["C", 0.6667, 0.6667, 0.1265], ["C", 0.8333, 0.0, 0.1265], ["C", 0.6667, 0.1667, 0.1265], ["C", 0.8333, 0.5, 0.1265], ["C", 0.0, 0.8333, 0.1265], ["C", 0.0, 0.3333, 0.1265], ["Si", 0.1667, 0.6667, 0.1686], ["Si", 0.3333, 0.0, 0.1686], ["Si", 0.1667, 0.1667, 0.1686], ["Si", 0.3333, 0.5, 0.1686], ["Si", 0.5, 0.8333, 0.1686], ["Si", 0.5, 0.3333, 0.1686], ["Si", 0.6667, 0.6667, 0.1686], ["Si", 0.8333, 0.0, 0.1686], ["Si", 0.6667, 0.1667, 0.1686], ["Si", 0.8333, 0.5, 0.1686], ["Si", 0.0, 0.8333, 0.1686], ["Si", 0.0, 0.3333, 0.1686], ["C", 1.0, 0.5, 0.1825], ["C", 0.1667, 0.8333, 0.1825], ["C", 0.0, 0.0, 0.1825], ["C", 0.1667, 0.3333, 0.1825], ["C", 0.3333, 0.6667, 0.1825], ["C", 0.3333, 0.1667, 0.1825], ["C", 0.5, 0.5, 0.1825], ["C", 0.6667, 0.8333, 0.1825], ["C", 0.5, 1.0, 0.1825], ["C", 0.6667, 0.3333, 0.1825], ["C", 0.8333, 0.6667, 0.1825], ["C", 0.8333, 0.1667, 0.1825], ["Si", 1.0, 0.5, 0.2248], ["Si", 0.1667, 0.8333, 0.2248], ["Si", 0.0, 0.0, 0.2248], ["Si", 0.1667, 0.3333, 0.2248], ["Si", 0.3333, 0.6667, 0.2248], ["Si", 0.3333, 0.1667, 0.2248], ["Si", 0.5, 0.5, 0.2248], ["Si", 0.6667, 0.8333, 0.2248], ["Si", 0.5, 1.0, 0.2248], ["Si", 0.6667, 0.3333, 0.2248], ["Si", 0.8333, 0.6667, 0.2248], ["Si", 0.8333, 0.1667, 0.2248], ["C", 0.1667, 0.6667, 0.2389], ["C", 0.3333, 0.0, 0.2389], ["C", 0.1667, 0.1667, 0.2389], ["C", 0.3333, 0.5, 0.2389], ["C", 0.5, 0.8333, 0.2389], ["C", 0.5, 0.3333, 0.2389], ["C", 0.6667, 0.6667, 0.2389], ["C", 0.8333, 0.0, 0.2389], ["C", 0.6667, 0.1667, 0.2389], ["C", 0.8333, 0.5, 0.2389], ["C", 0.0, 0.8333, 0.2389], ["C", 0.0, 0.3333, 0.2389], ["H", 0.1667, 0.6667, 0.2628], ["H", 0.3333, 0.0, 0.2628], ["H", 0.1667, 0.1667, 0.2628], ["H", 0.3333, 0.5, 0.2628], ["H", 0.5, 0.8333, 0.2628], ["H", 0.5, 0.3333, 0.2628], ["H", 0.6667, 0.6667, 0.2628], ["H", 0.8333, 0.0, 0.2628], ["H", 0.6667, 0.1667, 0.2628], ["H", 0.8333, 0.5, 0.2628], ["H", 0.0, 0.8333, 0.2628], ["H", 0.0, 0.3333, 0.2628], ["Si", 0.7368, 0.5001, 0.6746], ["N", 0.1912, 0.6985, 0.6917], ["O", 0.3071, 0.6428, 0.9622], ["O", 0.4893, 0.6525, 0.8064], ["Si", 0.937, 0.1629, 0.7323], ["O", 0.8462, 0.6244, 0.8937], ["O", 0.7634, 0.739, 0.823], ["O", 0.867, 0.1646, 0.9623], ["O", 0.8678, 0.8853, 0.9145], ["O", 0.5615, 0.1684, 0.9185], ["Si", 0.9483, 0.5664, 0.8808], ["Al", 0.8352, 0.9662, 0.671], ["N", 0.2756, 0.8608, 0.8575], ["N", 0.6352, 0.6761, 0.916], ["Si", 0.5171, 0.9951, 0.9287], ["N", 0.7828, 0.4653, 0.7629], ["Al", 0.471, 0.384, 0.7263], ["N", 0.1585, 0.3108, 0.6509], ["Al", 0.6312, 0.7183, 0.7087], ["O", 0.5123, 0.996, 0.9639], ["O", 0.1635, 0.8547, 0.6458], ["O", 0.0314, 0.4754, 0.7753], ["O", 0.9916, 0.6608, 0.8468], ["Al", 0.1952, 0.0743, 0.8314], ["O", 0.3039, 0.6371, 0.7574], ["Al", 0.8202, 0.6951, 0.9249], ["N", 0.6726, 0.333, 0.6548], ["O", 0.092, 0.2178, 0.745], ["O", 0.5448, 0.5407, 0.8576], ["O", 0.6445, 0.3366, 0.9637], ["Si", 0.5327, 0.9623, 0.7208], ["O", 0.335, 0.3116, 0.6997], ["Al", 0.2231, 0.232, 0.769], ["O", 0.7996, 0.8417, 0.6983], ["Si", 0.1497, 0.7714, 0.8291], ["Si", 0.1938, 0.8261, 0.714], ["O", 0.1695, 0.3471, 0.9652], ["O", 0.806, 0.0073, 0.7429], ["N", 0.0946, 0.8763, 0.8108], ["Si", 0.635, 0.7776, 0.8219], ["N", 0.7105, 0.9246, 0.7956], ["N", 0.3089, 0.2758, 0.8543], ["N", 0.1223, 0.7581, 0.7494], ["Al", 0.03, 0.1996, 0.9428], ["O", 0.5205, 0.9729, 0.8167], ["O", 0.3531, 0.6771, 0.647], ["Si", 0.1771, 0.0, 0.9487], ["O", 0.3631, 0.8874, 0.9143], ["O", 0.3852, 0.4197, 0.7576], ["N", 0.8854, 0.5457, 0.6967], ["Si", 0.0045, 0.268, 0.6706], ["O", 0.1718, 0.8585, 0.9646], ["Al", 0.6635, 0.1556, 0.6659], ["O", 0.4846, 0.5152, 0.9645], ["O", 0.5384, 0.3849, 0.8105], ["Si", 0.5377, 0.6484, 0.881], ["O", 0.8333, 0.6703, 0.962], ["Si", 0.4868, 0.3721, 0.8457], ["Si", 0.4833, 0.5184, 0.9291], ["Al", 0.6165, 0.3433, 0.7821], ["O", 0.5684, 0.0645, 0.8679], ["O", 0.389, 0.5488, 0.903], ["O", 0.0082, 0.5194, 0.6467], ["O", 0.0925, 0.3554, 0.8516], ["Si", 0.2187, 0.8425, 0.8951], ["O", 0.5029, 0.2599, 0.749], ["Si", 0.6313, 0.0322, 0.7885], ["N", 0.6388, 0.5339, 0.7068], ["O", 0.6592, 0.0906, 0.7012], ["N", 0.6382, 0.9517, 0.9135], ["N", 0.1521, 0.9505, 0.911], ["Al", 0.9791, 0.291, 0.8836], ["O", 0.8734, 0.2693, 0.7395], ["Al", 0.8128, 0.5754, 0.7307], ["O", 0.0002, 0.9822, 0.6494], ["Si", 0.0356, 0.5495, 0.6826], ["O", 0.8276, 0.1135, 0.871], ["O", 0.0066, 0.5051, 0.9644], ["O", 0.2051, 0.6985, 0.8051], ["Si", 0.7077, 0.8558, 0.9292], ["O", 0.1069, 0.6664, 0.8981], ["O", 0.0354, 0.4008, 0.692], ["Al", 0.376, 0.7963, 0.6752], ["N", 0.0309, 0.9714, 0.8586], ["Al", 0.9347, 0.8108, 0.8364], ["O", 0.0502, 0.1498, 0.9053], ["O", 0.511, 0.8067, 0.7036], ["Al", 0.146, 0.4956, 0.9466], ["N", 0.2939, 0.1452, 0.6514], ["O", 0.6854, 0.8442, 0.964], ["O", 0.5009, 0.99, 0.6499], ["Al", 0.6771, 0.2627, 0.8823], ["O", 0.6857, 0.8563, 0.6477], ["N", 0.6015, 0.8104, 0.8599], ["Si", 0.6691, 0.9818, 0.8754], ["O", 0.1205, 0.9216, 0.6981], ["O", 0.4528, 0.4495, 0.6485], ["Al", 0.4372, 0.602, 0.7699], ["Al", 0.3972, 0.0676, 0.7474], ["O", 0.0606, 0.367, 0.9189], ["O", 0.7286, 0.2268, 0.7895], ["Si", 0.5054, 0.2587, 0.9419], ["Si", 0.4315, 0.0034, 0.8421], ["O", 0.5786, 0.3176, 0.8638], ["Si", 0.0314, 0.9969, 0.8948], ["N", 0.151, 0.1956, 0.8061], ["N", 0.8698, 0.3865, 0.8809], ["N", 0.346, 0.1516, 0.96], ["Si", 0.3131, 0.309, 0.6646], ["N", 0.8427, 0.1659, 0.6509], ["O", 0.4964, 0.3766, 0.9203], ["N", 0.373, 0.9592, 0.7121], ["O", 0.2333, 0.0619, 0.7601], ["N", 0.53, 0.0004, 0.7575], ["Si", 0.7674, 0.8707, 0.7643], ["Si", 0.864, 0.3648, 0.7664], ["Si", 0.1859, 0.2971, 0.8365], ["O", 0.6157, 0.7232, 0.7497], ["O", 0.788, 0.6267, 0.6486], ["O", 0.8943, 0.8296, 0.762], ["N", 0.0458, 0.0348, 0.961], ["Si", 0.1517, 0.9802, 0.664], ["Al", 0.0788, 0.8843, 0.7705], ["O", 0.956, 0.1344, 0.6957], ["Si", 0.1661, 0.6424, 0.7702], ["O", 0.3739, 0.0965, 0.8257]]}, "definitions": "The barrier for holes is the channel's valence edge less the insulator's, and that for electrons is the insulator's conduction edge less the channel's. By our own rule, the glass's valence edge passes over one filled level for every 20 anions, which in oxides usually puts it 0.2 to 0.7 eV under the highest, and with nitrogen can put it further. Its conduction edge passes over up to as many empty levels that are spread over fewer than ten atoms.", "run_times": ["r²SCAN and HSE06 on the channel's crystal (8 atoms): 8 s on 16 vCPUs (Intel Xeon).", "melt, quench and vibrations of the glass with PET-MAD, 6 runs (123 atoms): 1,863 to 3,898 s each on 4 vCPUs (AMD EPYC).", "r²SCAN relaxation of the glass in the DFT code, 6 runs (123 atoms): 107 to 436 s each on 16 vCPUs (AMD EPYC, Intel Xeon).", "levels of the glass in the DFT code, once with HSE06 and twice with dielectric-dependent PBE0, 6 runs (123 atoms): 166 to 406 s each on 16 vCPUs (AMD EPYC, Intel Xeon).", "melt and quench of the insulator on the channel with PET-MAD, 10 runs (294 atoms): 638 to 1,647 s each on 16 vCPUs (AMD EPYC, Intel Xeon).", "r²SCAN relaxation of the stack in the DFT code, 10 runs (390 atoms): 145 to 636 s each on 16 vCPUs (AMD EPYC, Intel Xeon)."]}